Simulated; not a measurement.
{"fragment": "H2", "formula": "H2", "covered_by": "O*, 12 in the cell, or 11.9 a nm²", "face": "Rh(111)", "about": "Part of a network of reactions for the thermal atomic layer deposition of Rh on itself. The slab was cut from the crystal at rev-vdW-DF2's lattice (a = 3.811 Å), and is 6.6 Å thick, with its lowest 50% of atoms held. In rev-vdW-DF2's tests of this slab with Cl, CO and an adatom, a finer k-mesh than the energies' moved an energy of adsorption by up to 0.01 eV (0.6%), a wider cell (where the site was the same) by 0.04 eV (2.1%), and more held layers by 0.06 eV (3.0%), where the percentages are of those energies' mean size. The clean slab has no moment in rev-vdW-DF2, but r²SCAN+rVV10 has a magnetic state that is 3 meV an atom lower, which isn't used.", "method": "Plane-wave PAW DFT in our DFT code. rev-vdW-DF2 made the structures and vibrations, from starts that learned potentials proposed, and r²SCAN+rVV10, optB88-vdW and RPBE are single points on those structures. optB88-vdW is close kin to rev-vdW-DF2, so their agreement shows little. RPBE has no dispersion, so it binds large fragments too weakly, to the slab and to each other. A star marks what is adsorbed. Energies are electronic, with no zero-point energy unless they say so. PET-MAD ran with D3 dispersion. The slab is Rh64, with its lowest 32 atoms held, in a cell of 1.01 nm² by 25 Å, with a dipole correction. Its k-mesh is 2×2 shifted for structures and 3×3 shifted for energies, which are extrapolated from a Gaussian smearing of 0.2 eV. Each energy had a search for lower electronic states. rev-vdW-DF2's also tested for a magnet, and the other methods have spin only where it found one. In a bond or a structure the slab's atoms are marked (s) and the layer's (l), and z is from the slab's highest atom under the layer alone. Atoms count as bonded within 1.22 times the sum of their covalent radii plus 0.1 Å, and hollows of different stacking aren't told apart. Wavenumbers are with the slab held still, so by the reduced mass the stretch of a bond to one of its atoms is too low, by up to about half where that atom is much the lighter. The layer is held still too, so the stretch of a heavy atom's bond to one of its light atoms can be several times too low. The layer's copies are spectators, and whatever the equation names is added to them. Every structure has that same count, which stay whole on the slab but are arranged anew, and its energy is taken against the layer alone, as its own search arranged it, which needn't be the lowest way. What is added can squeeze the spectators into the rest of a small cell, which can cost more than on a wide face at this coverage. Only a metal atom that is added, bare or in a complex, may bond to spectators, and not if one of its ligands is their like. Any other bond to one counts as another species, and so as another step. Whether such a layer would form, or last at a process's temperature, isn't tested here.", "the_layer_alone_in_rev-vdW-DF2": {"copies_by_their_bonds": {"O to 3 Rh": 12}}, "known_errors": ["Against 9 binding energies of H, O and small molecules on Ru, Rh and Ir, derived from measurements, the mean absolute error was 0.33 eV (29% of the mean size) in rev-vdW-DF2, 0.49 (43%) in r²SCAN+rVV10, 0.33 (29%) in optB88-vdW and 0.29 (25%) in RPBE. In rev-vdW-DF2, all of them were too strong. RPBE's error is mostly that of NH₃ and two alkanes, which it binds too weakly or not at all. In rev-vdW-DF2, 7 differences between them of over 0.2 eV (0.61 on average) were 25% off, and 100% had the right sign. So rev-vdW-DF2 missed our pass mark (0.2 eV and 25%, with differences under 50% off and 85% right in sign). Trends between faces are barely tested. No measured case had a halogen, a precursor or a large ligand, or was on Mo or a compound.", "That check is of clean faces. Among spectators only two values were checked, water's binding among O on Ru and CO's barrier to burning among O on Rh (with 0.44 of a layer, against the measured 0.5), and the mean absolute error was 0.18 eV (20% of the mean size) in rev-vdW-DF2, 0.33 (37%) in r²SCAN+rVV10, 0.18 (21%) in optB88-vdW and 0.27 (30%) in RPBE. These are too few for a pass.", "A lower arrangement may exist. A fragment that is no step's reactant has seldom had such a start.", "Of 161 random states and tops on covered faces, a search twice as long from another seed found one lower by over 0.1 eV for 29 (18%), by 1.12 eV at most, and only a higher one for 25. It found one for 1 of the 2 that had none.", "In 14 random cases with no spin in the narrower cells, VASP's r²SCAN+rVV10 gave the saddles' heights over their two ends within 0.008 eV of this program's on average (1.0% of their mean size), and 0.04 eV at worst."], "search": "The learned potential PET-MAD relaxed 56 starts, and then 32 changes to the lowest. The starts brought the free molecule down onto the layer or into a hole in it, or took its poses from the clean face, so a lower form may lie behind a barrier. Another learned potential relaxed the lowest again. DFT relaxed 5 of the proposed structures.", "reaction": "H2(g) → H2*", "its_energy_eV": {"covered": {"rev-vdW-DF2": -0.1, "r²SCAN+rVV10": -0.31, "optB88-vdW": -0.07, "RPBE": 0.11, "range": "0.42 eV, 285% of their mean size (0.24 eV without RPBE)", "signs": "differ, but only by RPBE's"}, "clean": {"rev-vdW-DF2": -0.47, "r²SCAN+rVV10": -0.65, "optB88-vdW": -0.39, "RPBE": -0.22}}, "rise_from_the_clean_face_eV": {"rev-vdW-DF2": 0.37, "r²SCAN+rVV10": 0.35, "optB88-vdW": 0.32, "RPBE": 0.34, "range": "0.05 eV, 14% of their mean size (0.05 eV without RPBE)", "signs": "agree"}, "entrance": "PET-MAD pressed the molecule through the layer onto the slab and lifted it off in several ways, and DFT relaxed only the highest point of the lowest one or two, with the height of its centre held and springs that keep its bonds from stretching far, which can raise it. A point whose layer then moved by over 0.8 Å is passed over, so the easiest way in may be lower. It lay 3.0 Å from the slab, and at 0.11 eV against the free molecule in rev-vdW-DF2. It was still 1.5 Å above the layer there, so that energy probably comes from bending the molecule or rearranging the layer, which weren't told apart. It may be a real cost of getting ready to bind, or may be the search's.", "in_rev-vdW-DF2": {"bonded": "H to 1 Rh (×2)", "bonded_on_the_clean_face": "H to 1 Rh (×2)", "bonds_to_the_slab_Å": {"H1–Rh(s)": [1.78], "H2–Rh(s)": [1.78]}, "own_bonds_Å": {"H1–H2": 0.84}, "bader_charge_e": 0.09, "bader_charges_e": {"H1": 0.04, "H2": 0.04}, "work_function_eV": {"the_layer_alone": 6.73, "with_it": 6.42}, "wavenumbers_cm-1": "152 372 392 735 1420 3019", "to_the_nearest_spectators_Å": ["H1–O(l) 2.63", "H2–O(l) 2.65", "H2–O(l) 2.96"], "structure_Å": "H1 0.00 0.00 1.61; H2 0.39 0.75 1.61; Rh(s) 0.18 0.38 -0.12; O(l) 0.26 -2.58 1.15; O(l) 2.78 1.79 1.15; O(l) -2.33 1.83 1.18"}, "doubts": ["Some of these results are doubtful; see the notes after them."], "notes_on_the_results": {"doubts": ["On PET-MAD 30 of 40 starts of H2* on the clean face broke up, so it may split as it lands. Its state is only the lowest that stayed whole."]}, "run_times": ["a search for a fragment's layers with the learned potential PET-MAD (84 atoms): 712 s on 16 vCPUs (AMD EPYC).", "anneals by molecular dynamics, and relaxations with a learned potential, and not DFT (76 atoms): 110 s on one shared H100.", "relaxations with a learned potential, and not DFT, 2 runs (76 to 78 atoms): 1 s each on one shared H100.", "rev-vdW-DF2 relaxation of a slab in our DFT code, 10 runs (76 to 78 atoms): 27 to 138 s each on 16 vCPUs (AMD EPYC).", "rev-vdW-DF2 single point on a slab in our DFT code, with a search for lower electronic states, 7 runs (76 to 78 atoms): 16 to 454 s each on 16 vCPUs (AMD EPYC).", "a search for a fragment's poses with the learned potential PET-MAD (66 atoms): 152 s on 16 vCPUs (AMD EPYC).", "a search for a fragment's poses among spectators with the learned potential PET-MAD (78 atoms): 165 s on 16 vCPUs (AMD EPYC).", "r²SCAN+rVV10 single point on a slab in our DFT code, with a search for lower electronic states, 4 runs (76 to 78 atoms): 114 to 318 s each on 16 vCPUs (AMD EPYC).", "optB88-vdW single point on a slab in our DFT code, with a search for lower electronic states, 4 runs (76 to 78 atoms): 37 to 87 s each on 16 vCPUs (AMD EPYC).", "RPBE single point on a slab in our DFT code, with a search for lower electronic states, 4 runs (76 to 78 atoms): 30 to 57 s each on 16 vCPUs (AMD EPYC).", "rev-vdW-DF2 force constants of an adsorbate by finite differences in our DFT code (78 atoms): 224 s on 16 vCPUs (AMD EPYC).", "rev-vdW-DF2 relaxation with a molecule's height held in our DFT code, with the learned potential PET-MAD choosing the steps, 2 runs (78 atoms): 71 to 86 s each on 16 vCPUs (AMD EPYC)."]}